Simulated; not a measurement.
{"formula": "C4H4N8", "space_group": "P2_1/c", "property": "orbital make-up of the electronic states", "method": {"name": "r²SCAN+rVV10, with Löwdin's projections of the states", "program": "our DFT code", "known_error": "In our tests on 61 crystals, our DFT code and VASP agreed within 0.05 eV on a centre and 1 point on a share nine times in ten, but another choice of orbitals often changes a share by 10 to 60% of itself, and typically moves a centre by 0.1 eV, or by 0.3 for an early metal's d and 0.7 for a metal's p."}, "notes": ["Our DFT code projects the states on free atoms' orbitals, made orthogonal by Löwdin's method, and our own script averages over energy, so counts and shares are approximate.", "A shell's centre is the mean energy of the middle 80% of its filled states, over all its element's atoms, and its marks are the means around their 10% and 90% points. Its count includes its share of the bonds, so a formally empty shell has one too.", "What a shell has below the lowest energy that is counted, as in the 2s bands of N, O and F, is left out, so its count can be short.", "Energies are from the valence-band top, and states are counted down to −12 eV. A shell may have gaps between its marks, so its centre is a mean and needn't be a level. Weight in a distant band can pull a mark far out, and the centre too.", "The shares of the highest filled and the lowest empty state are means over any states that are degenerate with them. Those within 0.3 eV can differ, since a flatter band nearby can outweigh that state.", "The rest of the states lies in shells that aren't named, such as most elements' outer s, or in no orbital, as between the atoms.", "The remaining notes are on the crystal's structure and ground state.", "In a crystal of molecules, the gap in r²SCAN+rVV10 was typically 35 to 45% narrower than by G₀W₀ in our tests."], "caution": "The crystal's structure or ground state is in some doubt; see the notes after the results.", "structure": {"cell": {"a": 7.41, "b": 5.226, "c": 9.199, "beta": 116.48}, "sites": [["C", "4e", 0.1577, 0.2266, 0.1544], ["C", "4e", 0.2799, 0.2159, 0.0791], ["H", "4e", 0.0756, 0.0767, 0.1796], ["H", "4e", 0.3274, 0.0635, 0.0255], ["N", "4e", 0.1492, 0.0257, 0.6998], ["N", "4e", 0.2589, 0.6187, 0.1571], ["N", "4e", 0.3391, 0.0366, 0.5827], ["N", "4e", 0.4622, 0.5794, 0.0291]], "relaxed_in": "r²SCAN+rVV10", "starting_structure": "a measured one from the Crystallography Open Database"}, "values": {"filled_shells": {"C 2p": {"electrons_per_atom": 2.8, "centre_eV": -4.5, "lower_mark_eV": -9.2, "upper_mark_eV": -0.4}, "H 1s": {"electrons_per_atom": 0.7, "centre_eV": -6.2, "lower_mark_eV": -9.5, "upper_mark_eV": -4.0}, "N 2p": {"electrons_per_atom": 3.0, "centre_eV": -4.28, "lower_mark_eV": -9.9, "upper_mark_eV": -0.6}}, "shares_within_0.3_eV_of_the_valence_band_top_percent": {"C 2p": 56, "N 2p": 42, "the rest": 3}, "shares_within_0.3_eV_of_the_conduction_band_bottom_percent": {"N 2p": 80, "C 2p": 18, "the rest": 2}, "shares_of_the_highest_filled_state_percent": {"C 2p": 61, "N 2p": 34, "the rest": 4}, "shares_of_the_lowest_empty_state_percent": {"N 2p": 77, "C 2p": 22, "the rest": 2}}, "ground_state": {"method": "r²SCAN+rVV10", "program": "our DFT code", "energy_above_hull_meV_per_atom": 511, "magnetic_order": "none"}, "notes_on_the_results": {"notes": ["The remaining notes are on the crystal's structure and ground state.", "Another structure of this formula, a measured one (COD 7205564) in space group P2_1/c too, made of separate C₄H₄N₈ molecules whose atoms are bonded differently, lies 60 meV per atom below the crystal."]}, "run_times": {"this_property": ["Our DFT code, r²SCAN+rVV10 single point with density of states (32 atoms, 60 k-points, 616-point k-mesh for the density of states): 27 s on 16 vCPUs (AMD EPYC)."]}}